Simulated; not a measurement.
{"material": "Pd(111) on Si-ended La₂SiO₅(010) (X1 oxyorthosilicate structure)", "family": "metal films on oxides and halides", "design": {"metal": "Pd(111)", "substrate": "La2SiO5(010):Si"}, "interface": "Pd(111) on Si-ended La₂SiO₅(010) (X1 oxyorthosilicate structure)", "metal_structure": "fcc", "model": "A clean film on a clean face, at 0 K. It is strained to a common cell with at least six of its atoms to a layer, and never to a smaller one or a multiple of that, even where the two lattices match, so it usually meets the face at many different sites. The work of adhesion is the work to part them, or twice the metal's surface energy if that is less. The contact angle follows from it by the Young–Dupré equation.", "method": "r²SCAN+rVV10 with PAW at 450 eV, in the DFT code. The learned potential PET-MAD searched for the face's reconstruction and the film's placing, and DFT relaxed the lowest that it found, with the ceramic's lower half held and the film's outer layers rigid. There is no dipole correction. Each material's crystal and surface energy, and an insulator's band edges, were calculated once beforehand, and aren't among this design's timed runs.", "check_against_measurements": {"summary": "The work of adhesion was compared with published wetting, mostly read at second hand (Harding 1970, Ogino 1973, Li 1992, Gladkikh 2015, and others). Nearly all is of liquid drops, whose works were divided by 0.78, the median ratio of the liquids' measured tensions to the calculated surface energies. On 46 pairs, changes were 0.73 J/m² off, against 0.84 for predicting none, but changes of substrate alone were no better than predicting none, and Fe, Co and Ni on silica came out about 1 J/m² too low. So the least change is supported only for a change of metal. A single contact angle, fitted to all pairs, does better, at 0.60. Pairs that reacted in the laboratory were left out, though some are allowed here, such as Ti on MgO. The angle was not scored, and the height and the barrier are unchecked. Three pairs that were found later, on Y₂O₃ and BaTiO₃, were missed by 0.4 to 0.6 J/m², and leave those figures nearly as they are. Only 16 of the listed crystals were compared, so the rest are unchecked, as are films of Sb, Bi and compounds.", "properties": {"work of adhesion": {"bar": "missed, with an error in a change of 0.73 J/m² where at most 0.45 was allowed, and 73% of signs right where 80% were needed", "least_change_taken_as_resolved": "0.8 J/m²"}}, "failed": {"a work of adhesion's change between two substrates": "an error in a change of 0.68 J/m², against a bar of 0.45 and 0.60 for predicting no change"}}, "known_limit": "The work to part is the strained film's, while the metal's surface energy is the unstrained one. The contact angle, the cap on the work of adhesion and any interface energy therefore mix the two, and may be biased where the strain changes the film's area by over 5%, as it does in this cell. The size of that bias wasn't calculated.", "warnings": ["This face's ending names its highest atoms, or an ionic crystal's highest cation, which needn't make up its whole outer plane."], "work_of_adhesion_J_per_m2": 0.99, "work_to_part_J_per_m2": 0.99, "work_to_part_before_sides_relax_J_per_m2": 1.18, "work_to_part_by_PET_MAD_J_per_m2": 0.63, "given_back_as_sides_relax_J_per_m2": {"film": 0.01, "ceramic": 0.17}, "contact_angle_degrees": 118, "metal_surface_energy_J_per_m2": 1.89, "ceramic_surface_energy_mean_of_both_faces_J_per_m2": 1.41, "first_layer_above_highest_ceramic_atom_angstrom": 1.96, "first_layer_to_nearest_ceramic_atom": {"Pd–La": {"least_angstrom": 3.05, "mean_angstrom": 3.76, "film_atoms": 10, "film_atoms_near_the_least": 3, "near_means_within_angstrom": 0.35}, "Pd–O": {"least_angstrom": 2.13, "mean_angstrom": 2.91, "film_atoms": 10, "film_atoms_near_the_least": 3, "near_means_within_angstrom": 0.35}, "Pd–Si": {"least_angstrom": 3.18, "mean_angstrom": 3.85, "film_atoms": 10, "film_atoms_near_the_least": 5, "near_means_within_angstrom": 0.35}}, "in_the_top_angstrom_of_a_cell_of_the_bare_face": "4 O and 1 Si", "area_angstrom2": 61.9, "film_principal_strains": [-0.0215, -0.0351], "angle_as_laid_between_film_shortest_in_plane_bond_and_face_shortest_repeat_degrees": 19.3, "k_mesh": [4, 3, 1], "electron_barrier_with_HSE06_edges_eV": 3.06, "ceramic_HSE06_gap_on_its_mesh_eV": 6.28, "barrier_range_over_the_middle_atoms_eV": 0.53, "barrier_definition": "The bulk's HSE06 conduction edge, lined up on the electrostatic potential at the slab's middle atoms, less the slab's r²SCAN+rVV10 Fermi level. The range is the span of those atoms' line-ups. That span is between single sites of a thin, relaxed slab, and isn't the mean's error. In 173 test designs the innermost atoms alone moved the mean by at most about 0.25 eV.", "bulk_HSE06_and_r2SCAN_edges_seconds_on_16_CPUs": 377, "crystals": ["La₂SiO₅ is indexed in P21/c, with a = 9.288 Å, b = 7.463 Å, c = 7.031 Å, β = 108.5°, as DFT relaxed it. It started from the Materials Project's entry mp-5152, which PET-MAD relaxed first."], "structure_relaxed_by_PET_MAD": {"cell_angstrom": [[7.031, 0.0, 0.0], [-2.953, 8.806, 0.0], [0.0, 0.0, 34.077]], "elements": ["La", "O", "O", "La", "O", "O", "La", "O", "O", "La", "Si", "O", "O", "O", "O", "Si", "La", "O", "O", "La", "O", "O", "La", "O", "O", "La", "Si", "O", "O", "O", "O", "Si", "La", "O", "O", "La", "O", "O", "La", "O", "O", "La", "Si", "O", "O", "O", "O", "Si", "La", "O", "O", "La", "O", "O", "La", "O", "O", "La", "Si", "O", "O", "O", "O", "Si", "Pd", "Pd", "Pd", "Pd", "Pd", "Pd", "Pd", "Pd", "Pd", "Pd", "Pd", "Pd", "Pd", "Pd", "Pd", "Pd", "Pd", "Pd", "Pd", "Pd", "Pd", "Pd", "Pd", "Pd", "Pd", "Pd", "Pd", "Pd", "Pd", "Pd", "Pd", "Pd", "Pd", "Pd", "Pd", "Pd", "Pd", "Pd", "Pd", "Pd"], "positions_angstrom": [[0.23, 4.058, 5.5], [2.552, 3.244, 5.532], [-1.67, 5.214, 5.526], [2.354, 1.111, 5.811], [1.194, 8.275, 6.487], [0.144, 1.628, 5.527], [5.957, 1.136, 7.429], [1.504, 5.578, 7.096], [-0.82, 3.433, 7.473], [3.935, 4.529, 7.015], [1.456, 7.134, 7.601], [3.751, 1.999, 7.805], [1.385, 1.006, 8.055], [2.86, 7.541, 8.376], [0.318, 7.122, 8.813], [2.566, 1.809, 8.922], [0.106, 4.657, 9.191], [4.874, 5.478, 9.228], [2.184, 3.332, 9.354], [-1.948, 7.829, 9.542], [6.316, 0.836, 10.131], [2.873, 0.88, 10.206], [1.556, 7.848, 10.911], [-1.085, 3.371, 11.02], [1.389, 5.478, 11.103], [3.622, 4.504, 10.999], [6.129, 1.794, 11.424], [3.756, 7.014, 11.508], [-0.803, 7.628, 11.762], [4.873, 1.211, 12.289], [0.327, 1.808, 12.521], [-2.058, 7.032, 12.609], [0.479, 4.354, 13.002], [2.734, 3.415, 12.97], [5.17, 5.477, 13.039], [2.556, 1.027, 13.068], [1.096, 7.943, 13.954], [-2.359, 7.966, 13.875], [6.073, 1.155, 14.725], [1.854, 5.511, 14.817], [-0.76, 3.526, 14.788], [3.98, 4.226, 14.882], [1.497, 7.054, 15.236], [3.849, 1.769, 15.314], [1.398, 1.241, 15.256], [2.687, 7.813, 16.083], [0.302, 6.862, 16.35], [2.537, 1.735, 16.283], [0.267, 4.447, 16.947], [4.874, 5.252, 16.848], [2.463, 3.224, 16.89], [-1.936, 7.498, 16.256], [-0.536, 1.939, 17.157], [2.512, 0.6, 17.472], [1.911, 7.806, 18.618], [-0.831, 3.719, 19.016], [1.95, 5.551, 18.386], [3.731, 4.297, 18.856], [-0.594, 2.128, 18.761], [4.507, 8.087, 18.456], [-0.168, 8.441, 19.744], [5.292, 1.234, 19.452], [0.956, 1.733, 19.33], [1.612, 0.295, 18.888], [5.968, 3.773, 21.615], [3.441, 2.88, 21.663], [7.965, 2.003, 21.719], [3.96, 5.502, 21.621], [8.486, 4.636, 21.668], [4.469, 8.111, 21.718], [1.985, 7.229, 21.682], [6.478, 6.364, 21.7], [2.474, 9.908, 21.622], [6.995, 8.999, 21.779], [7.508, 3.418, 24.008], [4.994, 2.54, 23.981], [9.508, 1.652, 24.022], [5.505, 5.17, 23.993], [2.992, 4.296, 24.009], [6.019, 7.813, 24.062], [3.506, 6.932, 24.028], [8.022, 6.059, 24.03], [4.022, 9.584, 24.004], [1.522, 8.706, 24.016], [9.038, 3.116, 26.33], [6.521, 2.236, 26.33], [4.003, 1.355, 26.33], [7.041, 4.878, 26.33], [4.524, 3.997, 26.33], [7.562, 7.519, 26.33], [5.044, 6.639, 26.33], [2.527, 5.758, 26.33], [5.565, 9.28, 26.33], [3.048, 8.4, 26.33], [6.029, 3.703, 28.577], [3.511, 2.823, 28.577], [8.025, 1.942, 28.577], [4.032, 5.464, 28.577], [8.546, 4.584, 28.577], [4.552, 8.106, 28.577], [2.035, 7.226, 28.577], [6.549, 6.345, 28.577], [2.556, 9.868, 28.577], [7.07, 8.987, 28.577]]}, "structure_relaxed_by_DFT": {"cell_angstrom": [[7.031, 0.0, 0.0], [-2.953, 8.806, 0.0], [0.0, 0.0, 34.077]], "elements": ["La", "O", "O", "La", "O", "O", "La", "O", "O", "La", "Si", "O", "O", "O", "O", "Si", "La", "O", "O", "La", "O", "O", "La", "O", "O", "La", "Si", "O", "O", "O", "O", "Si", "La", "O", "O", "La", "O", "O", "La", "O", "O", "La", "Si", "O", "O", "O", "O", "Si", "La", "O", "O", "La", "O", "O", "La", "O", "O", "La", "Si", "O", "O", "O", "O", "Si", "Pd", "Pd", "Pd", "Pd", "Pd", "Pd", "Pd", "Pd", "Pd", "Pd", "Pd", "Pd", "Pd", "Pd", "Pd", "Pd", "Pd", "Pd", "Pd", "Pd", "Pd", "Pd", "Pd", "Pd", "Pd", "Pd", "Pd", "Pd", "Pd", "Pd", "Pd", "Pd", "Pd", "Pd", "Pd", "Pd", "Pd", "Pd", "Pd", "Pd"], "positions_angstrom": [[0.23, 4.058, 5.5], [2.552, 3.244, 5.532], [-1.67, 5.214, 5.526], [2.354, 1.111, 5.811], [1.194, 8.275, 6.487], [0.144, 1.628, 5.527], [5.957, 1.136, 7.429], [1.504, 5.578, 7.096], [-0.82, 3.433, 7.473], [3.935, 4.529, 7.015], [1.456, 7.134, 7.601], [3.751, 1.999, 7.805], [1.385, 1.006, 8.055], [2.86, 7.541, 8.376], [0.318, 7.122, 8.813], [2.566, 1.809, 8.922], [0.106, 4.657, 9.191], [4.874, 5.478, 9.228], [2.184, 3.332, 9.354], [-1.948, 7.829, 9.542], [6.316, 0.836, 10.131], [2.873, 0.88, 10.206], [1.556, 7.848, 10.911], [-1.085, 3.371, 11.02], [1.389, 5.478, 11.103], [3.622, 4.504, 10.999], [6.129, 1.794, 11.424], [3.756, 7.014, 11.508], [-0.803, 7.628, 11.762], [4.873, 1.211, 12.289], [0.327, 1.808, 12.521], [-2.058, 7.032, 12.609], [0.472, 4.346, 12.979], [2.734, 3.416, 12.958], [5.169, 5.481, 13.063], [2.549, 1.022, 13.056], [1.102, 7.927, 13.908], [-2.343, 7.983, 13.871], [6.067, 1.151, 14.688], [1.842, 5.486, 14.805], [-0.757, 3.539, 14.799], [3.975, 4.212, 14.867], [1.494, 7.041, 15.19], [3.843, 1.763, 15.308], [1.386, 1.237, 15.257], [2.687, 7.805, 16.035], [0.306, 6.865, 16.318], [2.532, 1.727, 16.276], [0.255, 4.445, 16.925], [4.889, 5.254, 16.835], [2.454, 3.212, 16.9], [-1.924, 7.496, 16.216], [-0.576, 1.923, 17.133], [2.519, 0.58, 17.462], [1.869, 7.854, 18.502], [-0.831, 3.703, 19.005], [1.966, 5.59, 18.361], [3.739, 4.339, 18.802], [-0.611, 2.112, 18.732], [4.479, 8.076, 18.416], [-0.195, 8.4, 19.708], [5.281, 1.219, 19.44], [0.934, 1.708, 19.302], [1.59, 0.272, 18.858], [5.967, 3.752, 21.601], [3.441, 2.865, 21.655], [7.971, 1.985, 21.699], [3.966, 5.494, 21.62], [8.49, 4.625, 21.638], [4.477, 8.105, 21.712], [1.99, 7.229, 21.674], [6.488, 6.353, 21.686], [2.48, 9.897, 21.627], [7.002, 8.988, 21.745], [7.506, 3.415, 23.976], [4.996, 2.538, 23.96], [9.51, 1.648, 23.995], [5.506, 5.164, 23.972], [2.987, 4.294, 23.98], [6.029, 7.808, 24.032], [3.512, 6.93, 24.008], [8.023, 6.054, 23.996], [4.035, 9.582, 23.983], [1.53, 8.704, 23.989], [9.039, 3.115, 26.3], [6.521, 2.235, 26.3], [4.004, 1.354, 26.3], [7.042, 4.876, 26.3], [4.524, 3.996, 26.3], [7.562, 7.518, 26.3], [5.045, 6.638, 26.3], [2.528, 5.757, 26.3], [5.566, 9.28, 26.3], [3.048, 8.399, 26.3], [6.029, 3.702, 28.547], [3.512, 2.822, 28.547], [8.026, 1.941, 28.547], [4.032, 5.464, 28.547], [8.546, 4.583, 28.547], [4.553, 8.105, 28.547], [2.036, 7.225, 28.547], [6.55, 6.344, 28.547], [2.556, 9.866, 28.547], [7.07, 8.986, 28.547]]}, "run_times": ["search of a film's placings with PET-MAD (104 atoms): 84 s on 16 vCPUs (AMD EPYC).", "r²SCAN+rVV10 relaxation of a slab, 5 runs (40 to 104 atoms): 72 to 507 s each on 16 vCPUs (AMD EPYC, Intel Xeon).", "r²SCAN+rVV10 levels of a slab (104 atoms): 127 s on 16 vCPUs (AMD EPYC)."]}